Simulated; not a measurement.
{"formula": "KSn2Cl5", "space_group": "I4/mcm", "property": "surface energy and band edges", "of": {"face": "(0 0 1)", "termination": "half a plane of Sn2Cl, with 2 Cl at 1.88 Å beneath it as cut"}, "method": {"name": "r²SCAN+rVV10 on a slab, with HSE06 for the band edges that are marked so", "program": "dft", "known_error": "In our tests on ten faces, ionisation energies were on average 0.4 eV off in HSE06 and 0.8 in r²SCAN, and up to 1.1 and 1.7 too low (MgO), and seven faces' affinities 0.3 and 0.4 eV off on average, and up to 0.9 and 1.2; the surface energy is untested."}, "notes": ["The cut leaves half of one plane on each side, and a face that ends in a whole plane can have very different values.", "The cut breaks 12.8 Sn–Cl (2.60 to 2.93 Å) and 3.2 K–Cl (3.43 Å) bonds per nm², besides 12.8 Sn–Cl (3.29 Å) contacts, for the two new faces together.", "The slab is bare and stoichiometric. A learned potential (PET-OMat) chose its cut and starting positions, from which r²SCAN+rVV10 relaxed it, with its middle held. A reconstruction may have been missed.", "The values leave out spin–orbit coupling.", "The remaining notes are on the crystal's structure and ground state.", "The gap of a halide in r²SCAN+rVV10 is typically 25 to 35% too narrow, by our tests."], "values": {"surface_energy_J_per_m2": 0.3, "ionisation_energy_eV": 6.18, "electron_affinity_eV": 3.02, "ionisation_energy_hse06_eV": 6.5, "electron_affinity_hse06_eV": 2.76, "gap_at_face_eV": 3.16, "tensile_surface_stress_averaged_over_directions_N_per_m": 0.4, "outer_atoms_move_out_from_slab_middle_A": {"Sn": -0.17, "Cl": 0.62}}, "structure": {"cell": {"a": 7.92, "c": 13.712}, "sites": [["K", "4a", 0, 0, 0.25], ["Sn", "8h", 0.1723, 0.6723, 0], ["Cl", "4c", 0, 0, 0], ["Cl", "16l", 0.168, 0.668, 0.3626]], "relaxed_in": "r²SCAN+rVV10", "starting_structure": "a calculated one from the Materials Project", "slab": {"atoms": 48, "thickness_A": 20.6, "surface_cell": {"a": 7.92, "b": 7.92, "gamma": 90.0}}}, "ground_state": {"method": "r²SCAN+rVV10", "program": "dft", "energy_above_hull_meV_per_atom": 0, "magnetic_order": "none"}, "notes_on_the_results": {"notes": ["Relaxing forms new Sn–Cl bonds of 2.49 Å in place of severed ones.", "Another cut of this face gives 0.24 J/m²."]}, "run_times": {"this_property": ["The learned potential PET-OMat, first guess at the structure, which DFT may not use (16 atoms): 8 s on 4 vCPUs (AMD EPYC).", "The learned potential PET-OMat, screening and relaxations of candidate slabs, 3 runs (at most 128 atoms): from 87 s (1 face) to 8.7 min (13 faces) on 16 vCPUs (AMD EPYC), summing to 12 min.", "r²SCAN+rVV10 relaxation in a fixed cell, 8 runs (cell with vacuum): from 10 s (32 atoms, 9 k-points, 5 steps) to 1.7 min (64 atoms, 4 k-points, 8 steps) on 16 vCPUs, summing to 6.0 min.", "r²SCAN+rVV10 single point, 11 runs: from 13 s (32 atoms, 9 k-points, cell with vacuum) to 2.3 min (96 atoms, 6 k-points, cell with vacuum) on 16 vCPUs (Intel Xeon), summing to 7.3 min.", "r²SCAN+rVV10 single point, 4 runs: from 14 s (16 atoms, 30 k-points) to 48 s (32 atoms, 4 k-points, cell with vacuum) on 4 vCPUs (Intel Xeon), summing to 1.7 min.", "r²SCAN+rVV10 single point with band energies, 4 runs (cell with vacuum): from 47 s (48 atoms, 9 k-points, bands at 11 k-points) to 3.9 min (96 atoms, 6 k-points, bands at 17 k-points) on 16 vCPUs (Intel Xeon), summing to 10 min.", "r²SCAN+rVV10 single point with band energies (16 atoms, 16 k-points, bands at 1 k-point): 8 s on 4 vCPUs (Intel Xeon).", "HSE06 single point with band energies (16 atoms, 16 k-points, bands at 1 k-point): 20 s on 16 vCPUs (AMD EPYC).", "HSE06 single point, 4 runs (cell with vacuum): from 33 s (32 atoms, 4 k-points) to 1.9 min (64 atoms, 2 k-points) on 16 vCPUs, summing to 4.9 min.", "Together these used 11 vCPU-hours.", "These runs were for 4 cuts of its faces together."]}}